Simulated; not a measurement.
{"formula": "Mg2Ag4ZnGa2", "space_group": "C2/m", "property": "optical response and colour of a metal", "method": {"name": "r²SCAN", "program": "dft", "known_error": "In our tests on 21 metals, its reflectance near 633 nm missed the measured one by 4 percentage points in the median, but by 19 to 28 in copper, TiN and AuAl₂, and in an earlier test by 38 in VN."}, "notes": ["The spectrum is that of independent particles, without local fields or spin–orbit coupling. The free electrons' damping isn't calculated, but taken as 0.1 eV. The transitions between bands are smeared by 0.1 eV, and their lifetimes, which would smooth peaks and dips, are left out.", "A reflectance is a flat surface's at normal incidence, and the colour is that of its mirror reflection in daylight. They and ε are means over polarisations. The film is free-standing and has that mean ε, and the sunlight is AM1.5G. The sphere is far smaller than the wavelength, and a value for a range is a mean over photon energy.", "r²SCAN puts the filled d bands of Ag too high, so any transitions from them begin too low, in a true metal by some tenths of an eV.", "The lowest plasmon is taken as the first energy at which ε₁ rises through zero with an ε₂ under 2, or under 5 if that zero is sharp. The strongest peak of energy loss can lie far higher. Over 8 eV ε₁ often grazes zero, so the plasmon can be many eV wide, and another zero could have counted. Its energy hasn't been tested against measurement."], "values": {"unscreened_plasma_energy_of_free_electrons_eV": 6.61, "least_unscreened_plasma_energy_over_polarisations_eV": 6.21, "polarisation_of_plasmon_and_onset": "in the direction in which the crystal conducts best", "lowest_plasmon_eV": 10.48, "interband_onset_eV": null, "reflectance_percent": {"450 nm": 75, "550 nm": 79, "633 nm": 79, "650 nm": 79}, "permittivity_at_633_nm": {"ε1": -23, "ε2": 17}, "interband_ε2": {"0.5 eV": 176, "0.75 eV": 81, "1 eV": 58, "1.25 eV": 38, "1.5 eV": 24, "2 eV": 15, "3 eV": 8.2, "5 eV": 2.6}, "plasmonic_quality_−ε1/ε2_at_633_nm": 1.4, "colour_CIELAB": {"L*": 91, "a*": 0, "b*": 2, "C*": 2}, "sunlight_absorbed_by_an_opaque_piece_percent": 19, "daylight_through_a_10_nm_film_percent": 22, "width_of_hyperbolic_range_eV": 0.0, "absorption_of_a_small_sphere_in_water_um2_per_um3": {"400 to 700 nm": 10, "700 to 1350 nm": 2.2}, "mean_interband_ε2_from_800_to_2500_nm": 65}, "structure": {"cell": {"a": 14.368, "b": 3.156, "c": 7.552, "beta": 115.26}, "sites": [["Mg", "4i", 0.1326, 0, 0.6498], ["Ag", "4i", 0.1913, 0, 0.3269], ["Ag", "4i", 0.4809, 0, 0.6892], ["Zn", "2a", 0, 0, 0], ["Ga", "4i", 0.3312, 0, 0.9923]], "relaxed_in": "r²SCAN", "starting_structure": "a calculated one from the Alexandria database"}, "ground_state": {"method": "r²SCAN", "program": "dft", "energy_above_hull_meV_per_atom": 43, "magnetic_order": "none"}, "notes_on_the_results": {"notes": ["The free electrons' plasma energy is 6.61 eV (6.9 at 29° from c, 6.7 along b and 6.2 at 54° from a). The plasmon is given for light polarised in the direction in which the crystal conducts best. With the transitions between bands, the lowest plasmon lies at 10.48 eV, where that polarisation's ε₁ rises through zero and ε₂, with the free electrons' part, is 1.2.", "For light polarised in the direction in which the crystal conducts best, the ε₂ of the transitions between bands is already over 1 at 0.3 eV, the lowest energy that is looked at, so no onset is given. A clear window, in which it stays under 1 just above the plasmon, is looked for only where the plasmon lies under 5 eV.", "At 633 nm, by axis, ε is −32 + 14i at 6° from a, −27 + 14i along b and −11 + 22i nearly perpendicular to the ab plane. Depending on the polarisation, the reflectance runs from 66 to 87%, a contrast of 21 points.", "The absorption of a small sphere of it in water has no strong, clear peak between 0.5 and 5 eV, but rises to 202 μm² per μm³ by 5 eV. The sphere's plasmon needs ε₁ near −3.5 and a small ε₂."]}, "run_times": {"this_property": ["r²SCAN single point with independent-particle optics (9 atoms, 450 k-points, 115 bands, k·p interpolation between the k-points): 53 s on 16 vCPUs (AMD EPYC)."]}}